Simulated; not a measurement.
{"formula": "Ca2Rh2Sn", "space_group": "P4/mbm", "property": "Mössbauer parameters", "of": {"nucleus": "119Sn"}, "method": {"name": "r²SCAN", "program": "dft", "known_error": "In our tests its isomer shifts missed 27 measured ones by 0.12 mm/s on average, and its splittings were typically a quarter off, and too large for tin(II)."}, "notes": ["The parameters are for atoms at rest. Velocities are for the γ ray of 23.87 keV. The splitting has the sign of eQVzz, for the excited level's tabulated quadrupole moment Q of −132 mb (Stone, IAEA, INDC(NDS)-0833, 2021).", "The isomer shift is against CaSnO₃ or SnO₂, from the density at the nucleus by a straight line that is fitted to the measured shifts of 27 sites. How well it ranks similar crystals hasn't been tested.", "Spin–orbit coupling is left out, which can move the gradients at and beside Sn. In our tests it moved some heavy elements' by next to nothing, and Bi's in Bi₂Se₃ by over half."], "caution": "The crystal's structure or ground state is in some doubt; see the notes after the results.", "values": {"sites": {"Sn": {"isomer_shift_mm_per_s": 1.67, "quadrupole_splitting_mm_per_s": -0.71, "Vzz_1e21_V_per_m2": 8.57, "asymmetry": 0, "Vzz_axis": "along c"}}}, "structure": {"cell": {"a": 6.868, "c": 4.56}, "sites": [["Ca", "4g", 0.1735, 0.6735, 0], ["Rh", "4h", 0.366, 0.866, 0.5], ["Sn", "2b", 0, 0, 0.5]], "relaxed_in": "r²SCAN", "starting_structure": "a calculated one from the Open Quantum Materials Database"}, "ground_state": {"method": "r²SCAN", "program": "dft", "energy_above_hull_meV_per_atom": 85, "magnetic_order": "none"}, "notes_on_the_results": {"notes": ["By Löwdin's projections, Sn's valence shell holds 1.36 s and 2.99 p electrons, of which the p orbital along the axis of Vzz holds 1.05 electrons, and the two across it 0.97 each on average. These counts move charge from anions to cations, so they compare only between sites with like neighbours, and to about 0.03 electron. In our tests an imbalance of under 0.2 electron followed the gradient poorly. In a few test crystals an s electron was worth about +3.6 mm/s of shift, and a p electron −0.4.", "The remaining notes are on the crystal's structure and ground state.", "Another structure of this formula, one from OQMD in space group C2/c, lies 81 meV per atom below the crystal."]}, "run_times": {"this_property": ["r²SCAN single point with electric field gradients, 2 runs (10 atoms): 11 s (882 k-points) and 17 s (1,800 k-points) on 16 vCPUs (Intel Xeon).", "r²SCAN single point (10 atoms, 400 k-points): 16 s on 4 vCPUs (AMD EPYC).", "Together these used 8.5 vCPU-minutes."]}}